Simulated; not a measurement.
{"formula": "SnI2O6F2", "space_group": "P2_1", "property": "piezoelectric response", "method": {"name": "r²SCAN+rVV10, from the Berry phases and stresses of strained cells, the Born charges and the vibrations at Γ, at 0 K, with the response to a field in r²SCAN", "program": "dft", "known_error": "In our tests of r²SCAN on three crystals like wurtzite, d₃₃ was 2 to 20% from the measured one, and a soft crystal's coefficients, or those whose electrons' and atoms' parts largely cancel, can be much further off."}, "notes": ["The coefficients are the independent ones of one domain, in Voigt's notation, with x along a and y in the plane of a and b. e is for a held strain, and d for a free crystal. Both change sign in the inverted crystal.", "The values leave out spin–orbit coupling.", "The remaining notes are on the crystal's structure and ground state.", "The gap in r²SCAN+rVV10 is typically 20 to 30% too narrow, by our tests."], "values": {"largest_longitudinal_e_C_per_m2": 0.12, "largest_longitudinal_d_pC_per_N": 3.4, "largest_shear_d_pC_per_N": 9.3, "size_of_hydrostatic_d_pC_per_N": 1.6, "largest_longitudinal_g_mV_m_per_N": 48.6, "largest_thickness_coupling_k2_percent": 0.5, "largest_shear_thickness_coupling_k2_percent": 0.8, "largest_clamped_film_e31f_C_per_m2": 0.17, "largest_harvesting_figure_GPa": 0.29, "e_C_per_m2": {"e14": 0.01, "e16": -0.1, "e21": 0.06, "e22": 0.12, "e23": -0.04, "e25": -0.01, "e34": -0.07, "e36": 0.04}, "d_pC_per_N": {"d14": 1.4, "d16": -7.6, "d21": 0.6, "d22": 2.5, "d23": -1.6, "d25": 0.7, "d34": -5.1, "d36": 3.8}, "elastic_constants_GPa": {"C11": 99.9, "C12": 19.5, "C13": 31.1, "C22": 57.4, "C23": 22.8, "C33": 83.8, "C44": 15.5, "C55": 44.7, "C66": 13.0, "C15": -0.1, "C25": -3.9, "C35": 20.8, "C46": 1.5}}, "structure": {"cell": {"a": 5.421, "b": 9.868, "c": 6.157, "beta": 104.79}, "sites": [["Sn", "2a", 0.1947, 0, 0.289], ["I", "2a", 0.1966, 0.3885, 0.358], ["I", "2a", 0.4115, 0.619, 0.0592], ["O", "2a", 0.0512, 0.8741, 0.4869], ["O", "2a", 0.1393, 0.5667, 0.2856], ["O", "2a", 0.1402, 0.607, 0.8092], ["O", "2a", 0.3463, 0.1349, 0.1058], ["O", "2a", 0.4628, 0.4025, 0.6116], ["O", "2a", 0.4769, 0.4412, 0.1241], ["F", "2a", 0.0978, 0.8634, 0.0479], ["F", "2a", 0.2931, 0.1363, 0.5338]], "relaxed_in": "r²SCAN+rVV10", "starting_structure": "a measured one from the Crystallography Open Database"}, "ground_state": {"method": "r²SCAN+rVV10", "program": "dft", "energy_above_hull_meV_per_atom": 0, "magnetic_order": "none"}, "notes_on_the_results": {"notes": ["The longitudinal e is largest in size along b, at +0.12 C/m². Of that, +0.06 comes from the electrons with the atoms held, and +0.06 from the atoms' shifts, to which the vibration at 216 cm⁻¹ (43% O, 38% F and 15% I, by kinetic energy) gives +0.10.", "A plate's most nearly longitudinal thickness vibration has a coupling k² of up to 0.5%, with the plate's normal along b. Along it, the static permittivity with the cell held is 5.9, and the stiffness against stretching is 57 GPa. A shear thickness vibration's k² is up to 0.8%, with the normal along (x, y, z) = (−0.91, 0.00, 0.41). Its motion is along (x, y, z) = (0.00, 1.00, 0.00), with an e of 0.11 C/m² in size and a stiffness at zero field of 12.2 GPa. The static permittivity along that normal is 14.1.", "In a film that its substrate holds in the plane, the transverse coefficient e₃₁,f, which is the charge on its faces for a stretch in the plane, is up to 0.17 C/m² in size, with the film's normal along (x, y, z) = (−0.64, 0.53, 0.56). With that normal, e₃₁,f is +0.17 C/m² for a stretch along (x, y, z) = (0.52, 0.83, −0.20), against +0.01 for one across that. Of the +0.17, −0.01 comes from the electrons with the atoms held, and +0.18 from the atoms' shifts, to which the vibration at 362 cm⁻¹ (71% O and 16% I, by kinetic energy) gives +0.20. The harvesting figure e₃₁,f²/ε is up to 0.29 GPa, with the normal along (x, y, z) = (−0.64, −0.64, 0.43), where the film's relative permittivity is 11.1.", "In size, the largest longitudinal d is 3.4 pC/N, along (x, y, z) = (−0.62, 0.51, 0.59). The largest voltage coefficient g of a plate with electrodes on its faces, which is d over the free crystal's permittivity, both along its normal, is 48.6 mV m/N, along b. The largest shear coefficient of any cut is 9.3 pC/N in size, with the field along (x, y, z) = (−0.85, 0.00, 0.53), and the shear in a plane that contains the field. The hydrostatic coefficient, which is the polarisation that an equal pressure on all sides gives, is 1.6 pC/N in size. For a field along the polar axis, in whichever sense gives the larger result, the least of the three principal strain coefficients is −1.6 pC/N."]}, "run_times": {"this_property": ["r²SCAN+rVV10 finite-difference Γ-point phonons with their ground state (22 atoms, 32 k-points): 3.1 min on 16 vCPUs (AMD EPYC).", "r²SCAN DFPT permittivity and Born charges with their ground state (22 atoms, 32 k-points, further k-points of its own for the field's response): 12 s on 16 vCPUs (AMD EPYC).", "r²SCAN+rVV10 single point with Berry-phase polarisation, 9 runs (22 atoms, 60 k-points): 11 to 25 s each on 16 vCPUs (Intel Xeon), summing to 2.6 min.", "Together these used 95 vCPU-minutes."]}}